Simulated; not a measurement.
{"formula": "Ca2MgAu3Zn4", "space_group": "P-4m2", "property": "plasma frequency and Fermi velocity", "method": {"name": "r²SCAN", "program": "The DFT code and BoltzTraP2 26.3.1", "known_error": "In our tests on 28 metals, its plasma frequencies missed the measured ones by 13% in the median and were mostly too high, most of all in the magnets Fe and FeSn, at 1.7 and 2.6 times the measured."}, "notes": ["BoltzTraP2 interpolated the bands from 676 irreducible k-points. The sums over the Fermi surface are at 300 K, without spin–orbit coupling. The plasma frequency is Drude's, unscreened. All electrons are taken to have one mean free path λ, which isn't calculated. Correlations that make electrons heavier are left out."], "values": {"plasma_frequency_eV": 5.49, "rms_fermi_velocity_1e5_m_per_s": 7.28, "resistivity_times_mean_free_path_1e-16_ohm_m2": 12.7, "lowest_plasma_frequency_eV": 4.39, "highest_plasma_frequency_eV": 5.97, "resistivity_times_mean_free_path_along_best_axis_1e-16_ohm_m2": 10.7, "resistivity_times_mean_free_path_along_worst_axis_1e-16_ohm_m2": 20.5}, "structure": {"cell": {"a": 4.103, "c": 11.865}, "sites": [["Ca", "2g", 0, 0.5, 0.2605], ["Mg", "1a", 0, 0, 0], ["Au", "1b", 0.5, 0.5, 0], ["Au", "2g", 0, 0.5, 0.6391], ["Zn", "1c", 0.5, 0.5, 0.5], ["Zn", "1d", 0, 0, 0.5], ["Zn", "2g", 0, 0.5, 0.853]], "relaxed_in": "r²SCAN", "starting_structure": "a calculated one from the Alexandria database"}, "ground_state": {"method": "r²SCAN", "program": "dft", "energy_above_hull_meV_per_atom": 52, "magnetic_order": "none"}, "notes_on_the_results": {"notes": ["The plasma frequency is 5.97 eV in the ab plane and 4.39 along c, with a root mean square of 5.49. On their own k-mesh, these sums have 0.44 states per eV and atom at the Fermi level.", "The resistivity times λ is 10.7 × 10⁻¹⁶ Ω m² in the ab plane and 20.5 along c, with a harmonic mean of 12.7."]}, "run_times": {"this_property": ["r²SCAN single point with band energies (10 atoms, 256 k-points, bands at 50 k-points): 26 s on 4 vCPUs (AMD EPYC).", "r²SCAN single point with band energies, 6 runs (10 atoms, 256 k-points): from 13 s (bands at 270 k-points) to 38 s (bands at 320 k-points) on 16 vCPUs (AMD EPYC), summing to 2.5 min.", "BoltzTraP2, band interpolation and Boltzmann transport, 4 runs (10 atoms, 9 bands): from 11 s (50 irreducible k-points) to 22 s (676 irreducible k-points) on 4 vCPUs (AMD EPYC), summing to 61 s.", "Together these used 47 vCPU-minutes."]}}